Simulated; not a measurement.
{"formula": "CuMo2O7", "space_group": "P2/c", "property": "band gap", "method": {"name": "HSE06, without phonons or spin–orbit coupling", "program": "dft", "known_error": "In our tests on nine magnetic oxides of copper, HSE06's gap was always wider than the measured one, by 1.4 eV on average."}, "notes": ["Excitations within a partly filled d shell can absorb light far below this gap.", "Coordinates of k are in the reciprocal axes of the conventional cell.", "The remaining notes are on the crystal's structure and ground state.", "r²SCAN can choose the wrong magnetic order, or give one to a crystal that really has none."], "values": {"band_gap_eV": 3.55, "gap_type": "indirect", "valence_top_at": "zone-boundary point k = (0, 0.5, 0)", "conduction_bottom_at": "zone-boundary point k = (0, 0, 0.5)", "least_direct_gap_eV": 3.58, "least_direct_gap_at": "zone-boundary point k = (0.5, 0, −0.5)", "sizes_of_the_largest_moments_within_atomic_spheres_μB": {"Cu": 0.79}}, "structure": {"cell": {"a": 10.987, "b": 7.843, "c": 10.592, "beta": 91.21}, "sites": [["Cu", "2e", 0, 0.0476, 0.25], ["Cu", "4g", 0.3641, 0.4389, 0.9291], ["Mo", "4g", 0.0103, 0.2978, 0.5315], ["Mo", "4g", 0.3299, 0.2509, 0.6411], ["Mo", "4g", 0.3431, 0.2042, 0.2082], ["O", "2f", 0.5, 0.1189, 0.25], ["O", "4g", 0.0041, 0.2226, 0.1224], ["O", "4g", 0.0335, 0.1269, 0.874], ["O", "4g", 0.0944, 0.4615, 0.9389], ["O", "4g", 0.1707, 0.308, 0.6065], ["O", "4g", 0.2204, 0.089, 0.2591], ["O", "4g", 0.3154, 0.284, 0.0551], ["O", "4g", 0.3475, 0.3885, 0.3041], ["O", "4g", 0.3633, 0.2616, 0.8034], ["O", "4g", 0.3644, 0.051, 0.5857], ["O", "4g", 0.4185, 0.3999, 0.5574]], "relaxed_in": "r²SCAN", "starting_structure": "a calculated one from the Alexandria database"}, "ground_state": {"method": "r²SCAN", "program": "dft", "energy_above_hull_meV_per_atom": 54, "band_gap_eV": 1.36, "magnetic_order": "antiferromagnetic"}, "run_times": {"this_property": ["HSE06 single point with band energies (60 atoms, 8 k-points, bands at 2 k-points, spin-polarised): 2.0 min on 32 vCPUs (AMD EPYC)."]}}